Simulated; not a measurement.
{"material": "Cu(001) on AlF₃(11−20) (rhombohedral trifluoride structure)", "family": "metal films on oxides and halides", "design": {"metal": "Cu(001)", "substrate": "AlF3(11-20)"}, "interface": "Cu(001) on AlF₃(11−20) (rhombohedral trifluoride structure)", "metal_structure": "fcc", "model": "A clean film on a clean face, at 0 K. It is strained to a common cell with at least six of its atoms to a layer, and never to a smaller one or a multiple of that, even where the two lattices match, so it usually meets the face at many different sites. The work of adhesion is the work to part them, or twice the metal's surface energy if that is less. The contact angle follows from it by the Young–Dupré equation.", "method": "r²SCAN+rVV10 with PAW at 450 eV, in the DFT code. The learned potential PET-MAD searched for the face's reconstruction and the film's placing, and DFT relaxed the lowest that it found, with the ceramic's lower half held and the film's outer layers rigid. There is no dipole correction. Each material's crystal and surface energy, and an insulator's band edges, were calculated once beforehand, and aren't among this design's timed runs.", "check_against_measurements": {"summary": "The work of adhesion was compared with published wetting, mostly read at second hand (Harding 1970, Ogino 1973, Li 1992, Gladkikh 2015, and others). Nearly all is of liquid drops, whose works were divided by 0.78, the median ratio of the liquids' measured tensions to the calculated surface energies. On 46 pairs, changes were 0.73 J/m² off, against 0.84 for predicting none, but changes of substrate alone were no better than predicting none, and Fe, Co and Ni on silica came out about 1 J/m² too low. So the least change is supported only for a change of metal. A single contact angle, fitted to all pairs, does better, at 0.60. Pairs that reacted in the laboratory were left out, though some are allowed here, such as Ti on MgO. The angle was not scored, and the height and the barrier are unchecked. Three pairs that were found later, on Y₂O₃ and BaTiO₃, were missed by 0.4 to 0.6 J/m², and leave those figures nearly as they are. Only 16 of the listed crystals were compared, so the rest are unchecked, as are films of Sb, Bi and compounds.", "properties": {"work of adhesion": {"bar": "missed, with an error in a change of 0.73 J/m² where at most 0.45 was allowed, and 73% of signs right where 80% were needed", "least_change_taken_as_resolved": "0.8 J/m²"}}, "failed": {"a work of adhesion's change between two substrates": "an error in a change of 0.68 J/m², against a bar of 0.45 and 0.60 for predicting no change"}}, "work_of_adhesion_J_per_m2": 0.3, "work_to_part_J_per_m2": 0.3, "work_to_part_before_sides_relax_J_per_m2": 0.32, "work_to_part_by_PET_MAD_J_per_m2": 0.29, "given_back_as_sides_relax_J_per_m2": {"film": 0.0, "ceramic": 0.01}, "contact_angle_degrees": 148, "metal_surface_energy_J_per_m2": 2.02, "ceramic_surface_energy_mean_of_both_faces_J_per_m2": 1.27, "first_layer_above_highest_ceramic_atom_angstrom": 2.4, "first_layer_to_nearest_ceramic_atom": {"Cu–F": {"least_angstrom": 2.39, "mean_angstrom": 3.01, "film_atoms": 11, "film_atoms_near_the_least": 4, "near_means_within_angstrom": 0.35}, "Cu–Al": {"least_angstrom": 3.72, "mean_angstrom": 4.1, "film_atoms": 11, "film_atoms_near_the_least": 5, "near_means_within_angstrom": 0.35}}, "in_the_top_angstrom_of_a_cell_of_the_bare_face": "3 F", "area_angstrom2": 69.3, "film_principal_strains": [0.0472, -0.0517], "angle_as_laid_between_film_shortest_in_plane_bond_and_face_shortest_repeat_degrees": 15.2, "k_mesh": [3, 3, 1], "electron_barrier_with_HSE06_edges_eV": 1.57, "ceramic_HSE06_gap_on_its_mesh_eV": 10.71, "barrier_range_over_the_middle_atoms_eV": 0.18, "barrier_definition": "The bulk's HSE06 conduction edge, lined up on the electrostatic potential at the slab's middle atoms, less the slab's r²SCAN+rVV10 Fermi level. The range is the span of those atoms' line-ups. That span is between single sites of a thin, relaxed slab, and isn't the mean's error. In 173 test designs the innermost atoms alone moved the mean by at most about 0.25 eV.", "bulk_HSE06_and_r2SCAN_edges_seconds_on_16_CPUs": 45, "crystals": ["AlF₃ is indexed in R-3c, with a = 4.802 Å, c = 12.491 Å, as DFT relaxed it. It started from the Crystallography Open Database's entry 1000467, which PET-MAD relaxed first."], "structure_relaxed_by_PET_MAD": {"cell_angstrom": [[-6.65, 4.994, 0.0], [-7.217, -4.994, 0.0], [0.0, 0.0, 28.49]], "elements": ["F", "F", "F", "F", "F", "F", "Al", "Al", "Al", "Al", "F", "F", "F", "F", "F", "F", "F", "F", "F", "F", "F", "F", "Al", "Al", "Al", "Al", "F", "F", "F", "F", "F", "F", "F", "F", "F", "F", "F", "F", "Al", "Al", "Al", "Al", "F", "F", "F", "F", "F", "F", "F", "F", "F", "F", "F", "F", "Al", "Al", "Al", "Al", "F", "F", "F", "F", "F", "F", "Cu", "Cu", "Cu", "Cu", "Cu", "Cu", "Cu", "Cu", "Cu", "Cu", "Cu", "Cu", "Cu", "Cu", "Cu", "Cu", "Cu", "Cu", "Cu", "Cu", "Cu", "Cu", "Cu", "Cu", "Cu", "Cu", "Cu", "Cu", "Cu", "Cu", "Cu", "Cu", "Cu", "Cu", "Cu", "Cu", "Cu", "Cu", "Cu", "Cu", "Cu", "Cu", "Cu", "Cu"], "positions_angstrom": [[-3.936, 0.872, 5.5], [-10.87, 0.872, 5.5], [-6.182, 4.122, 5.5], [-6.466, -0.872, 5.5], [-1.734, 0.0, 6.392], [-8.668, 0.0, 6.392], [-6.637, 4.937, 6.85], [-6.921, -0.057, 6.85], [-3.481, 0.057, 6.85], [-10.415, 0.057, 6.85], [-5.201, -0.0, 7.476], [-12.135, -0.0, 7.476], [-7.426, -3.464, 7.646], [-7.142, 1.531, 7.646], [-10.193, -1.53, 7.646], [-3.259, -1.53, 7.646], [-7.367, -1.031, 8.249], [-7.084, 3.963, 8.249], [-3.035, 1.031, 8.248], [-9.968, 1.031, 8.248], [-5.059, 2.497, 8.707], [-5.343, -2.497, 8.707], [-10.549, -2.469, 9.167], [-3.616, -2.469, 9.167], [-7.069, -2.525, 9.167], [-6.786, 2.47, 9.167], [-8.809, -2.497, 9.636], [-8.526, 2.497, 9.636], [-6.526, 0.996, 10.129], [-6.81, -3.998, 10.129], [-10.808, -0.996, 10.129], [-3.874, -0.996, 10.129], [-3.714, 1.542, 10.672], [-10.648, 1.548, 10.675], [-6.406, 3.452, 10.671], [-6.69, -1.548, 10.674], [-1.733, 0.001, 11.136], [-8.667, 0.004, 11.118], [-6.639, 4.97, 11.548], [-6.926, -0.026, 11.542], [-3.479, 0.024, 11.548], [-10.409, 0.026, 11.541], [-5.204, -0.01, 12.056], [-12.132, 0.006, 12.056], [-7.515, -3.522, 12.519], [-7.241, 1.47, 12.497], [-10.089, -1.471, 12.494], [-3.167, -1.471, 12.521], [-7.294, -0.925, 13.138], [-7.0, 4.066, 13.14], [-3.121, 0.931, 13.135], [-10.043, 0.925, 13.134], [-5.058, 2.498, 13.215], [-5.343, -2.497, 13.335], [-10.568, -2.458, 13.848], [-3.592, -2.479, 13.876], [-7.093, -2.515, 13.875], [-6.765, 2.461, 13.847], [-8.835, -2.488, 14.393], [-8.499, 2.477, 14.396], [-11.074, -1.676, 15.237], [-4.044, -1.754, 15.322], [-6.244, 1.702, 15.249], [-6.644, -3.228, 15.328], [-16.136, 2.764, 17.645], [-13.674, 1.836, 17.563], [-11.184, 0.94, 17.684], [-15.416, 5.04, 17.658], [-19.418, 1.4, 17.579], [-16.912, 0.51, 17.673], [-14.493, -0.42, 17.671], [-18.647, 3.689, 17.614], [-13.002, 4.14, 17.681], [-17.726, -1.75, 17.56], [-21.912, 2.319, 17.669], [-17.028, 4.344, 19.4], [-14.559, 3.44, 19.402], [-12.092, 2.544, 19.377], [-9.632, 1.644, 19.407], [-20.245, 2.994, 19.375], [-17.809, 2.089, 19.367], [-15.294, 1.181, 19.393], [-12.849, 0.274, 19.38], [-21.018, 0.737, 19.4], [-18.56, -0.179, 19.371], [-16.112, -1.088, 19.396], [-16.179, 2.771, 21.21], [-13.709, 1.863, 21.21], [-11.239, 0.955, 21.21], [-15.419, 5.041, 21.21], [-19.408, 1.409, 21.21], [-16.938, 0.501, 21.21], [-14.468, -0.407, 21.21], [-18.648, 3.679, 21.21], [-12.95, 4.133, 21.21], [-17.697, -1.769, 21.21], [-21.877, 2.317, 21.21], [-17.034, 4.36, 22.99], [-14.564, 3.452, 22.99], [-12.094, 2.544, 22.99], [-9.624, 1.636, 22.99], [-20.263, 2.998, 22.99], [-17.793, 2.09, 22.99], [-15.323, 1.182, 22.99], [-12.854, 0.274, 22.99], [-21.022, 0.728, 22.99], [-18.552, -0.18, 22.99], [-16.083, -1.088, 22.99]]}, "structure_relaxed_by_DFT": {"cell_angstrom": [[-6.65, 4.994, 0.0], [-7.217, -4.994, 0.0], [0.0, 0.0, 28.49]], "elements": ["F", "F", "F", "F", "F", "F", "Al", "Al", "Al", "Al", "F", "F", "F", "F", "F", "F", "F", "F", "F", "F", "F", "F", "Al", "Al", "Al", "Al", "F", "F", "F", "F", "F", "F", "F", "F", "F", "F", "F", "F", "Al", "Al", "Al", "Al", "F", "F", "F", "F", "F", "F", "F", "F", "F", "F", "F", "F", "Al", "Al", "Al", "Al", "F", "F", "F", "F", "F", "F", "Cu", "Cu", "Cu", "Cu", "Cu", "Cu", "Cu", "Cu", "Cu", "Cu", "Cu", "Cu", "Cu", "Cu", "Cu", "Cu", "Cu", "Cu", "Cu", "Cu", "Cu", "Cu", "Cu", "Cu", "Cu", "Cu", "Cu", "Cu", "Cu", "Cu", "Cu", "Cu", "Cu", "Cu", "Cu", "Cu", "Cu", "Cu", "Cu", "Cu", "Cu", "Cu", "Cu", "Cu"], "positions_angstrom": [[-3.936, 0.872, 5.5], [-10.87, 0.872, 5.5], [-6.182, 4.122, 5.5], [-6.466, -0.872, 5.5], [-1.734, 0.0, 6.392], [-8.668, 0.0, 6.392], [-6.637, 4.937, 6.85], [-6.921, -0.057, 6.85], [-3.481, 0.057, 6.85], [-10.415, 0.057, 6.85], [-5.201, -0.0, 7.476], [-12.135, -0.0, 7.476], [-7.426, -3.464, 7.646], [-7.142, 1.531, 7.646], [-10.193, -1.53, 7.646], [-3.259, -1.53, 7.646], [-7.367, -1.031, 8.249], [-7.084, 3.963, 8.249], [-3.035, 1.031, 8.248], [-9.968, 1.031, 8.248], [-5.059, 2.497, 8.707], [-5.343, -2.497, 8.707], [-10.549, -2.469, 9.167], [-3.616, -2.469, 9.167], [-7.069, -2.525, 9.167], [-6.786, 2.47, 9.167], [-8.809, -2.497, 9.636], [-8.526, 2.497, 9.636], [-6.526, 0.996, 10.129], [-6.81, -3.998, 10.129], [-10.808, -0.996, 10.129], [-3.874, -0.996, 10.129], [-3.71, 1.523, 10.634], [-10.645, 1.526, 10.635], [-6.408, 3.471, 10.635], [-6.69, -1.526, 10.635], [-1.734, -0.001, 11.114], [-8.667, 0.001, 11.1], [-6.646, 4.965, 11.584], [-6.932, -0.03, 11.579], [-3.473, 0.029, 11.585], [-10.404, 0.031, 11.578], [-5.203, -0.004, 12.031], [-12.133, 0.004, 12.031], [-7.51, -3.526, 12.507], [-7.234, 1.467, 12.493], [-10.102, -1.469, 12.487], [-3.178, -1.467, 12.51], [-7.289, -0.97, 13.1], [-7.003, 4.024, 13.104], [-3.117, 0.972, 13.104], [-10.045, 0.97, 13.099], [-5.06, 2.498, 13.249], [-5.344, -2.499, 13.331], [-10.565, -2.43, 13.891], [-3.607, -2.448, 13.912], [-7.082, -2.549, 13.912], [-6.772, 2.435, 13.894], [-8.827, -2.48, 14.376], [-8.511, 2.483, 14.38], [-11.063, -1.468, 15.148], [-4.059, -1.518, 15.216], [-6.267, 1.485, 15.161], [-6.638, -3.485, 15.213], [-16.157, 2.769, 17.618], [-13.713, 1.853, 17.586], [-11.195, 0.944, 17.631], [-15.418, 5.041, 17.615], [-19.4, 1.397, 17.596], [-16.917, 0.513, 17.617], [-14.484, -0.423, 17.617], [-18.66, 3.687, 17.604], [-12.993, 4.136, 17.629], [-17.697, -1.762, 17.584], [-21.897, 2.316, 17.623], [-17.033, 4.352, 19.368], [-14.564, 3.446, 19.367], [-12.094, 2.542, 19.348], [-9.626, 1.638, 19.367], [-20.26, 2.996, 19.353], [-17.797, 2.088, 19.351], [-15.312, 1.178, 19.365], [-12.851, 0.274, 19.35], [-21.021, 0.731, 19.368], [-18.555, -0.183, 19.347], [-16.095, -1.087, 19.366], [-16.179, 2.769, 21.158], [-13.709, 1.861, 21.158], [-11.239, 0.953, 21.158], [-15.419, 5.039, 21.158], [-19.408, 1.407, 21.158], [-16.938, 0.499, 21.158], [-14.468, -0.409, 21.158], [-18.648, 3.677, 21.158], [-12.95, 4.131, 21.158], [-17.697, -1.771, 21.158], [-21.877, 2.315, 21.158], [-17.034, 4.358, 22.939], [-14.564, 3.45, 22.939], [-12.094, 2.542, 22.939], [-9.624, 1.634, 22.939], [-20.263, 2.996, 22.939], [-17.793, 2.088, 22.939], [-15.323, 1.18, 22.939], [-12.854, 0.272, 22.939], [-21.022, 0.726, 22.939], [-18.552, -0.182, 22.939], [-16.083, -1.09, 22.939]]}, "run_times": ["search of a film's placings with PET-MAD (108 atoms): 77 s on 16 vCPUs (AMD EPYC).", "r²SCAN+rVV10 relaxation of a slab, 5 runs (44 to 108 atoms): 25 to 299 s each on 16 vCPUs (AMD EPYC, Intel Xeon).", "r²SCAN+rVV10 levels of a slab (108 atoms): 154 s on 16 vCPUs (Intel Xeon)."]}